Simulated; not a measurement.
{"formula": "NaCu(CO3)2", "space_group": "R-3", "property": "band gap", "method": {"name": "HSE06, without phonons or spin–orbit coupling", "program": "dft", "known_error": "In our tests on nine magnetic oxides of copper, HSE06's gap was always wider than the measured one, by 1.4 eV on average."}, "notes": ["The least direct gap is taken within one spin.", "HSE06's band edges were sought on its k-mesh, at points where the ground state's bands lie at or near their edges, and where its own levels pointed to a narrower gap. So a place that symmetry doesn't fix is usually taken from those bands, and is only rough.", "Coordinates of k are in the reciprocal axes of the conventional cell.", "The remaining notes are on the crystal's structure and ground state.", "r²SCAN can choose the wrong magnetic order, or give one to a crystal that really has none."], "caution": "The crystal's structure or ground state is in some doubt; see the notes after the results.", "values": {"band_gap_eV": 2.11, "gap_type": "indirect", "valence_top_at": "zone-boundary point k = (0, 0.5, 1)", "conduction_bottom_at": "near k = (0.19, 0.19, 1.39)", "least_direct_gap_eV": 2.16, "least_direct_gap_at": "zone-boundary point k = (0, 0.5, 1)"}, "structure": {"cell": {"a": 4.672, "c": 16.036}, "sites": [["Na", "3a", 0, 0, 0], ["Cu", "3b", 0, 0, 0.5], ["C", "6c", 0, 0, 0.2365], ["O", "18f", 0.0276, 0.2871, 0.2385]], "relaxed_in": "r²SCAN", "starting_structure": "a calculated one from the Alexandria database"}, "ground_state": {"method": "r²SCAN", "program": "dft", "energy_above_hull_meV_per_atom": 0, "band_gap_eV": 1.07, "magnetic_order": "ferromagnetic", "kind_of_order_is_decided_in_this_method": false}, "notes_on_the_results": {"notes": ["Both edges belong to the minority spin.", "The remaining notes are on the crystal's structure and ground state.", "The magnetic order is undecided, since the lowest states are too close to rank with confidence."]}, "run_times": {"this_property": ["HSE06 single point with band energies (10 atoms, 81 k-points, bands at 5 k-points, spin-polarised): 25 s on 16 vCPUs (Intel Xeon)."]}}